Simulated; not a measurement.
{"step": "HCO* → CO* + H*", "face": "Mo₅Si₃(110)", "about": "Part of a network of reactions for the thermal atomic layer deposition of Mo5Si3 on itself. The slab was cut from the crystal at rev-vdW-DF2's lattice (a = 9.661, c = 4.905 Å), and is 6.8 Å thick, with its lowest 39% of atoms held and Si outermost. In rev-vdW-DF2 it had the lowest surface energy of 18 endings of 3 low-index faces that aren't polar, each in its smallest cell, at chemical potentials midway between those of the film's equilibria with its two neighbouring solids. In rev-vdW-DF2's tests of this slab with Cl, CO and an adatom, a finer k-mesh than the energies' moved an energy of adsorption by up to 0.01 eV (0.7%), a wider cell (where the site was the same) by 0.010 eV (0.5%), and more held layers by 0.11 eV (5.8%), where the percentages are of those energies' mean size.", "method": "Plane-wave PAW DFT in our DFT code. rev-vdW-DF2 made the structures and vibrations, from starts that learned potentials proposed, and r²SCAN+rVV10, optB88-vdW and RPBE are single points on those structures. optB88-vdW is close kin to rev-vdW-DF2, so their agreement shows little, and RPBE has no dispersion, so it binds large fragments too weakly. A star marks what is adsorbed. Each fragment is alone in its cell on a clean face, where a film that grows is crowded and rough. Energies are electronic, with no zero-point energy unless they say so. The slab is Mo30Si24, with its lowest 21 atoms held, in a cell of 1.01 nm² by 22.5 Å, with a dipole correction. Its k-mesh is 2×2 shifted for structures and 3×3 for energies, which are extrapolated from a Gaussian smearing of 0.2 eV. Each energy had a search for lower electronic states. rev-vdW-DF2's also tested for a magnet, and the other methods have spin only where it found one. Wavenumbers are with the slab held still, so by the reduced mass the stretch of a bond to one of its atoms is too low, by up to about half where that atom is much the lighter. Reactants and products are each at their lowest found, and apart, from runs that aren't among those timed here. Atoms count as bonded within 1.22 times the sum of their covalent radii plus 0.1 Å, and hollows of different stacking aren't told apart.", "search": "The learned potential PET-MAD began 18 scans and 40 guesses with the bonds half made, and refined the lowest, which it also tried at 24 other places. Another learned potential climbed from 32 copies of the lowest tops. DFT tried 2 of the lowest paths, and a lower one may exist. Moves between sites and conformers are taken to be faster than the step. One calculator jumped between all these structures, which is the likely cause of any warning on its trajectory's energy.", "known_errors": ["Against 15 barriers of small molecules on Ru, Rh, Ir and NiAl, derived from measurements (three are those of functionals that match molecular beams, one of them RPBE), the mean absolute error was 0.41 eV (46% of the mean size) in rev-vdW-DF2, 0.50 (55%) in r²SCAN+rVV10, 0.35 (39%) in optB88-vdW and 0.16 (18%) in RPBE. On average rev-vdW-DF2 put the 7 from the gas 0.56 eV (77%) too low, the 5 splittings on the surface 0.29 eV (31%) too low and the 3 recombinations 0.28 eV (22%) too high. In rev-vdW-DF2, 29 differences between them of over 0.2 eV (0.87 on average) were 58% off, and 86% had the right sign. So rev-vdW-DF2 missed our pass mark (0.2 eV and 25%, with differences under 50% off and 85% right in sign). RPBE met it. Trends between faces are barely tested. No measured case had a halogen, a precursor or a large ligand, or was on Mo or a silicide.", "A random 162 steps were searched again on PET-MAD alone, about three times as hard and from another seed. In rev-vdW-DF2 its top was over 0.1 eV lower (about 14% of a typical barrier) in 24, and that much higher in 11. Only 10 of the lower ones were converged saddles that lead to the products, and those were at most 0.5 eV lower.", "As a test of the program alone, VASP made r²SCAN+rVV10 single points on the same structures for 1099 steps of smaller fragments without spin. Its barriers differed from our DFT code's by a mean 0.004 eV (0.6% of their mean size), and by at most 0.03."], "outcome": "The top is a saddle that was converged on DFT's forces, with a negative curvature along its mode. DFT relaxations from its two sides gave the structures before and after it. Those could stop at 0.05 eV/Å, so either may be a shelf and no true minimum.", "top_above_the_reactants_eV": {"rev-vdW-DF2": 0.73, "r²SCAN+rVV10": 0.76, "optB88-vdW": 0.77, "RPBE": 0.62, "range": "0.15 eV, 21% of their mean size (0.04 eV without RPBE)"}, "reaction_energy_eV": {"rev-vdW-DF2": -0.64, "r²SCAN+rVV10": -0.65, "optB88-vdW": -0.64, "RPBE": -0.91, "range": "0.27 eV, 38% of their mean size (0.01 eV without RPBE)", "signs": "agree"}, "rates": {"about": "By transition-state theory, at kT/h over the highest in free energy of the top and the two sides, with no tunnelling, diffusion or count of equivalent paths. Where two fragments meet, a constant is per site, and is to be multiplied by both coverages. The adsorbate's atoms vibrate harmonically on a rigid slab, with imaginary modes and those under 50 cm⁻¹ raised to that, which understates the entropy of what is loosely bound.", "°C": [200, 300, 400], "forward": {"rev-vdW-DF2_zero_point_change_to_the_top_eV": -0.08, "rev-vdW-DF2_prefactor_over_the_top_at_300_°C_per_s": "1.6e+13", "log10_rate_constant_per_s": {"rev-vdW-DF2": [6.2, 7.5, 8.4], "r²SCAN+rVV10": [5.9, 7.2, 8.1], "optB88-vdW": [5.7, 7.1, 8.0], "RPBE": [7.4, 8.4, 9.2], "range": [1.7, 1.3, 1.2], "range_without_RPBE": [0.5, 0.4, 0.4]}}, "backward": {"rev-vdW-DF2_zero_point_change_to_the_top_eV": 0.01, "rev-vdW-DF2_prefactor_over_the_top_at_300_°C_per_s": "1.6e+12", "log10_rate_constant_per_s": {"rev-vdW-DF2": [-2.4, 0.1, 2.0], "r²SCAN+rVV10": [-2.9, -0.3, 1.6], "optB88-vdW": [-3.0, -0.3, 1.6], "RPBE": [-4.2, -1.3, 0.7], "range": [1.8, 1.4, 1.3], "range_without_RPBE": [0.6, 0.4, 0.4]}}}, "in_rev-vdW-DF2": {"apart": {"HCO*": "C to 2 Mo; O to 1 Si", "CO*": "C to 1 Mo", "H*": "H to 2 Mo"}, "along_the_path": {"before": {"eV_against_the_top_on_the_structures_mesh": -0.56, "parting_C1–H2_Å": 1.11, "bonded": "C to 2 Mo; O to 1 Mo"}, "top": {"eV_against_the_top_on_the_structures_mesh": 0.0, "parting_C1–H2_Å": 1.2, "bonded": "C to 2 Mo; H to 1 Mo; O to 1 Mo"}, "after": {"eV_against_the_top_on_the_structures_mesh": -0.58, "parting_C1–H2_Å": 2.23, "bonded": "C to 2 Mo; H to 1 Mo and 1 Si"}}, "at_the_top": {"bonds_to_the_slab_Å": {"C1–Mo(s)": [1.96, 2.26], "H2–Mo(s)": [2.01], "O3–Mo(s)": [2.31]}, "own_bonds_Å": {"C1–H2": 1.2, "C1–O3": 1.24}, "bader_charge_e": -0.7, "bader_charges_e": {"C1": 0.34, "H2": 0.03, "O3": -1.08}, "work_function_eV": {"clean": 4.92, "with_it": 4.92}, "d_band_centre_of_the_bonded_atoms_when_clean_eV": -0.32, "largest_move_of_a_slab_atom_Å": 0.2, "wavenumbers_cm-1": "304i 113 233 352 428 492 1036 1527 2093", "structure_Å": "C1 0.00 0.00 0.69; H2 -0.04 1.16 1.00; O3 -0.57 -0.89 1.34; Mo(s) 0.80 0.97 -0.82; Mo(s) -1.17 -1.15 -0.87"}}, "run_times": ["a search for a fragment's poses with the learned potential PET-MAD (57 atoms): 135 s on 16 vCPUs (Intel Xeon).", "a search for a step's saddles with the learned potential PET-MAD (57 atoms): 683 s on 16 vCPUs (Intel Xeon).", "rev-vdW-DF2 search for a saddle and its ends in our DFT code, with the learned potential PET-MAD choosing the steps (57 atoms): 309 s on 16 vCPUs (AMD EPYC).", "rev-vdW-DF2 relaxation of a slab in our DFT code (54 atoms): 20 s on 16 vCPUs (AMD EPYC).", "rev-vdW-DF2 single point on a slab in our DFT code, with a search for lower electronic states, 3 runs (54 to 57 atoms): 14 to 390 s each on 16 vCPUs (AMD EPYC, Intel Xeon).", "r²SCAN+rVV10 single point on a slab in our DFT code, with a search for lower electronic states, 2 runs (54 to 57 atoms): 105 to 119 s each on 16 vCPUs (AMD EPYC, Intel Xeon).", "optB88-vdW single point on a slab in our DFT code, with a search for lower electronic states, 2 runs (54 to 57 atoms): 19 to 41 s each on 16 vCPUs (AMD EPYC, Intel Xeon).", "RPBE single point on a slab in our DFT code, with a search for lower electronic states, 2 runs (54 to 57 atoms): 16 to 22 s each on 16 vCPUs (AMD EPYC).", "searches for saddles and their ends with a learned potential, and not DFT (57 atoms): 42 s on one shared H100.", "rev-vdW-DF2 force constants of an adsorbate by finite differences in our DFT code (57 atoms): 232 s on 16 vCPUs (Intel Xeon)."]}